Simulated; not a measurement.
{"formula": "BaRh2", "space_group": "P6_3/mmc", "property": "band gap", "method": {"name": "HSE06, without phonons or spin–orbit coupling", "program": "dft", "known_error": "In our tests HSE06 closed several narrow gaps, of up to 0.3 eV, and an optical one of 0.75 eV. A zero can also be false where the real crystal has a lower symmetry."}, "caution": "The crystal's structure or ground state is in some doubt; see the notes after the results.", "structure": {"cell": {"a": 5.58, "c": 9.011}, "sites": [["Ba", "4f", "1/3", "2/3", 0.0653], ["Rh", "2a", 0, 0, 0], ["Rh", "6h", 0.8373, 0.6746, 0.25]], "relaxed_in": "r²SCAN", "starting_structure": "a calculated one from the Alexandria database"}, "values": {"band_gap_eV": 0.0}, "measured": ["Measured on BaRh2 (C15, Fd-3m): band gap 0 eV (a metal, no gap)."], "ground_state": {"method": "r²SCAN", "program": "dft", "energy_above_hull_meV_per_atom": 61, "band_gap_eV": 0.0, "magnetic_order": "none"}, "notes_on_the_results": {"notes": ["The remaining notes are on the crystal's structure and ground state.", "The crystal lies 61 meV per atom above another structure of this formula, one from our own calculations in space group P4_332.", "Another structure of this formula, one from the Materials Project in space group Fd-3m, lies 19 meV per atom below the crystal."]}, "run_times": {"this_property": ["HSE06 single point with band energies (12 atoms, 75 k-points, bands at 7 k-points): 73 s on 16 vCPUs (Intel Xeon)."]}}